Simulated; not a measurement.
{"formula": "C19H17ClO", "space_group": "P2_1", "property": "electric field gradients and quadrupole couplings", "method": {"name": "r²SCAN+rVV10", "program": "dft", "known_error": "In our tests on 74 crystals, 83 quadrupole couplings of various elements lay typically 10% from the measured ones, and within 25% four times in five, though small ones can be far off."}, "notes": ["The gradients are for atoms at rest. Vzz is the tensor's principal value of largest size. A coupling is the size of eQVzz/h, for the isotope's tabulated quadrupole moment Q (Stone, IAEA, INDC(NDS)-0833, 2021). A site's number counts its element's sites in the structure's order.", "Our tests had no ²H. Where water or a CH₃, NH₃ or NH₄ group turns, a measured coupling is an average, and can be far smaller.", "The remaining notes are on the crystal's structure and ground state.", "In a crystal of molecules, the gap in r²SCAN+rVV10 was typically 35 to 45% narrower than by G₀W₀ in our tests."], "structure": {"cell": {"a": 5.714, "b": 7.878, "c": 16.52, "beta": 96.95}, "sites": [["C", "2a", 0.0171, 0, 0.1653], ["C", "2a", 0.0751, 0.7116, 0.3542], ["C", "2a", 0.0587, 0.2098, 0.4887], ["C", "2a", 0.1002, 0.297, 0.9397], ["C", "2a", 0.1177, 0.7177, 0.0738], ["C", "2a", 0.1528, 0.4376, 0.8941], ["C", "2a", 0.1421, 0.2046, 0.413], ["C", "2a", 0.182, 0.3028, 0.5519], ["C", "2a", 0.183, 0.9184, 0.8269], ["C", "2a", 0.2397, 0.9241, 0.1796], ["C", "2a", 0.286, 0.7816, 0.1336], ["C", "2a", 0.3449, 0.2929, 0.3983], ["C", "2a", 0.3803, 0.3963, 0.5374], ["C", "2a", 0.3908, 0.9149, 0.7985], ["C", "2a", 0.4242, 0.9881, 0.2411], ["C", "2a", 0.4248, 0.1346, 0.2787], ["C", "2a", 0.4418, 0.2779, 0.3195], ["C", "2a", 0.427, 0.9287, 0.7108], ["C", "2a", 0.4593, 0.3921, 0.4615], ["H", "2a", -0.0238, 0.1093, 0.2009], ["H", "2a", 0.0538, 0.5785, 0.3705], ["H", "2a", 0.1003, 0.6415, 0.5026], ["H", "2a", 0.0192, 0.9313, 0.7865], ["H", "2a", 0.0466, 0.1301, 0.3645], ["H", "2a", 0.0813, 0.7229, 0.2888], ["H", "2a", 0.155, 0.608, 0.038], ["H", "2a", 0.1695, 0.9074, 0.8917], ["H", "2a", 0.2385, 0.7599, 0.3875], ["H", "2a", 0.3249, 0.4967, 0.9049], ["H", "2a", 0.2568, 0.9413, 0.6729], ["H", "2a", 0.3844, 0.9643, 0.5475], ["H", "2a", 0.4573, 0.7207, 0.1443], ["H", "2a", 0.4236, 0.4053, 0.7438], ["H", "2a", 0.4703, 0.4717, 0.5865], ["H", "2a", 0.473, 0.5444, 0.2993], ["H", "2a", 0.4497, 0.3996, 0.1589], ["O", "2a", 0.122, 0.3105, 0.6289], ["Cl", "2a", 0.3122, 0.2185, 0.0147]], "relaxed_in": "r²SCAN+rVV10", "starting_structure": "a measured one from the Crystallography Open Database"}, "values": {"sites": {"C1": {"Vzz_1e21_V_per_m2": 2.87, "asymmetry": 0.01}, "C2": {"Vzz_1e21_V_per_m2": 4.52, "asymmetry": 0.09}, "C3": {"Vzz_1e21_V_per_m2": 2.18, "asymmetry": 0.23}, "C4": {"Vzz_1e21_V_per_m2": -3.55, "asymmetry": 0.76}, "C5": {"Vzz_1e21_V_per_m2": 2.58, "asymmetry": 0.24}, "C6": {"Vzz_1e21_V_per_m2": 2.55, "asymmetry": 0.29}, "C7": {"Vzz_1e21_V_per_m2": 2.88, "asymmetry": 0.06}, "C8": {"Vzz_1e21_V_per_m2": -3.57, "asymmetry": 0.12}, "C9": {"Vzz_1e21_V_per_m2": 2.66, "asymmetry": 0.47}, "C10": {"Vzz_1e21_V_per_m2": 2.56, "asymmetry": 0.46}, "C11": {"Vzz_1e21_V_per_m2": 2.85, "asymmetry": 0.05}, "C12": {"Vzz_1e21_V_per_m2": 1.97, "asymmetry": 0.69}, "C13": {"Vzz_1e21_V_per_m2": 2.26, "asymmetry": 0.23}, "C14": {"Vzz_1e21_V_per_m2": 2.96, "asymmetry": 0.61}, "C15": {"Vzz_1e21_V_per_m2": 1.53, "asymmetry": 0.44}, "C16": {"Vzz_1e21_V_per_m2": -3.47, "asymmetry": 0.22}, "C17": {"Vzz_1e21_V_per_m2": 1.36, "asymmetry": 0.58}, "C18": {"Vzz_1e21_V_per_m2": 0.88, "asymmetry": 0.44}, "C19": {"Vzz_1e21_V_per_m2": 2.89, "asymmetry": 0.06}, "H1": {"Vzz_1e21_V_per_m2": 2.84, "asymmetry": 0.06, "isotope": "2H", "quadrupole_coupling_size_MHz": 0.196, "highest_NQR_line_MHz": 0.15}, "H2": {"Vzz_1e21_V_per_m2": 2.67, "asymmetry": 0.08, "isotope": "2H", "quadrupole_coupling_size_MHz": 0.185, "highest_NQR_line_MHz": 0.142}, "H3": {"Vzz_1e21_V_per_m2": 2.87, "asymmetry": 0.09, "isotope": "2H", "quadrupole_coupling_size_MHz": 0.199, "highest_NQR_line_MHz": 0.153}, "H4": {"Vzz_1e21_V_per_m2": 2.89, "asymmetry": 0.05, "isotope": "2H", "quadrupole_coupling_size_MHz": 0.2, "highest_NQR_line_MHz": 0.152}, "H5": {"Vzz_1e21_V_per_m2": 2.83, "asymmetry": 0.06, "isotope": "2H", "quadrupole_coupling_size_MHz": 0.196, "highest_NQR_line_MHz": 0.15}, "H6": {"Vzz_1e21_V_per_m2": 2.75, "asymmetry": 0.09, "isotope": "2H", "quadrupole_coupling_size_MHz": 0.19, "highest_NQR_line_MHz": 0.147}, "H7": {"Vzz_1e21_V_per_m2": 2.88, "asymmetry": 0.06, "isotope": "2H", "quadrupole_coupling_size_MHz": 0.199, "highest_NQR_line_MHz": 0.152}, "H8": {"Vzz_1e21_V_per_m2": 2.9, "asymmetry": 0.05, "isotope": "2H", "quadrupole_coupling_size_MHz": 0.201, "highest_NQR_line_MHz": 0.153}, "H9": {"Vzz_1e21_V_per_m2": 2.67, "asymmetry": 0.09, "isotope": "2H", "quadrupole_coupling_size_MHz": 0.184, "highest_NQR_line_MHz": 0.142}, "H10": {"Vzz_1e21_V_per_m2": 2.88, "asymmetry": 0.06, "isotope": "2H", "quadrupole_coupling_size_MHz": 0.199, "highest_NQR_line_MHz": 0.152}, "H11": {"Vzz_1e21_V_per_m2": 2.73, "asymmetry": 0.03, "isotope": "2H", "quadrupole_coupling_size_MHz": 0.189, "highest_NQR_line_MHz": 0.143}, "H12": {"Vzz_1e21_V_per_m2": 2.86, "asymmetry": 0.07, "isotope": "2H", "quadrupole_coupling_size_MHz": 0.198, "highest_NQR_line_MHz": 0.152}, "H13": {"Vzz_1e21_V_per_m2": 2.82, "asymmetry": 0.07, "isotope": "2H", "quadrupole_coupling_size_MHz": 0.195, "highest_NQR_line_MHz": 0.149}, "H14": {"Vzz_1e21_V_per_m2": 2.73, "asymmetry": 0.08, "isotope": "2H", "quadrupole_coupling_size_MHz": 0.189, "highest_NQR_line_MHz": 0.145}, "H15": {"Vzz_1e21_V_per_m2": 2.85, "asymmetry": 0.06, "isotope": "2H", "quadrupole_coupling_size_MHz": 0.197, "highest_NQR_line_MHz": 0.151}, "H16": {"Vzz_1e21_V_per_m2": 2.69, "asymmetry": 0.03, "isotope": "2H", "quadrupole_coupling_size_MHz": 0.186, "highest_NQR_line_MHz": 0.141}, "H17": {"Vzz_1e21_V_per_m2": 2.81, "asymmetry": 0.05, "isotope": "2H", "quadrupole_coupling_size_MHz": 0.194, "highest_NQR_line_MHz": 0.148}, "O": {"Vzz_1e21_V_per_m2": 17.2, "asymmetry": 0.71, "isotope": "17O", "quadrupole_coupling_size_MHz": 10.7, "highest_NQR_line_MHz": 2.96}, "Cl": {"Vzz_1e21_V_per_m2": 34.6, "asymmetry": 0.15, "Vzz_axis": "towards a neighbouring C", "isotope": "35Cl", "quadrupole_coupling_size_MHz": 68.4, "highest_NQR_line_MHz": 34.3}}}, "ground_state": {"method": "r²SCAN+rVV10", "program": "dft", "energy_above_hull_meV_per_atom": 232, "magnetic_order": "none"}, "notes_on_the_results": {"notes": ["Among the atoms of Cl, Vzz lies along 2 different directions.", "By Löwdin's projections, Cl's p orbital along the axis of Vzz holds 1.28 electrons, and the two across it 1.94 each on average. These counts move charge from anions to cations, so they compare only between sites with like neighbours, and to about 0.03 electron. In our tests such counts followed large changes of a gradient, but not always those of about 10%.", "The remaining notes are on the crystal's structure and ground state.", "Its volume ends 8% smaller than in the measured structure from which it began. The calculation leaves out thermal and zero-point expansion."]}, "run_times": {"this_property": ["r²SCAN+rVV10 single point with electric field gradients (76 atoms, 56 k-points): 26 s on 16 vCPUs (AMD EPYC).", "r²SCAN+rVV10 single point (76 atoms, 56 k-points): 44 s on 16 vCPUs (AMD EPYC).", "Together these used 19 vCPU-minutes."]}}